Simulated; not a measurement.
{"formula": "CsRbV2Cl8", "space_group": "R-3", "property": "refractive index and optical absorption", "method": {"name": "r²SCAN+U+rVV10 by independent particles, moved to HSE06's gap, without excitons, local fields, phonons or spin–orbit coupling", "program": "dft", "known_error": "We have no test on magnets, and in our tests on 54 other crystals with direct gaps over 1.2 eV, it missed the refractive index measured below the gap by 3% on average."}, "notes": ["In a magnet one shift for all transitions is crude, and those within an ion's own shell, which colour many such crystals, are missing.", "The onsets share the error of HSE06's gap. In our tests on 44 magnetic insulators of 3d metals, HSE06 missed the measured gap, mostly an edge of absorption, by 0.7 eV on average, and was usually too wide.", "Coordinates of k are in the reciprocal axes of the conventional cell.", "The remaining notes are on the crystal's structure and ground state.", "In our tests on five chlorides and bromides, the gap in r²SCAN with a U was up to 1.5 eV too narrow.", "r²SCAN+U+rVV10 can choose the wrong magnetic order, or give one to a crystal that really has none."], "caution": "The crystal's structure or ground state is in some doubt; see the notes after the results.", "structure": {"cell": {"a": 6.861, "c": 27.826}, "sites": [["Cs", "3a", 0, 0, 0], ["Rb", "3b", 0, 0, 0.5], ["V", "6c", 0, 0, 0.2575], ["Cl", "6c", 0, 0, 0.3379], ["Cl", "18f", -0.0031, 0.4036, 0.4363]], "relaxed_in": "r²SCAN+U+rVV10 (U = 1 eV on V)", "starting_structure": "a calculated one from the Alexandria database"}, "values": {"refractive_index_at_long_wavelengths": 1.68, "electronic_permittivity": 2.81, "refractive_index_at_589_nm": 1.71, "birefringence_at_long_wavelengths": 0.001, "birefringence_at_589_nm": 0.002, "abbe_number": 26, "onset_of_direct_absorption_at_1_per_μm_eV": 3.62, "onset_above_band_gap_eV": 0.03, "onset_of_direct_absorption_at_10_per_μm_eV": 3.75, "direct_absorption_at_589_nm_per_μm": 0, "efficiency_of_an_ideal_solar_cell_0.5_μm_thick_by_direct_absorption_percent": 0.8}, "ground_state": {"method": "r²SCAN+U+rVV10", "program": "dft", "energy_above_hull_meV_per_atom": 96, "magnetic_order": "ferromagnetic", "kind_of_order_is_decided_in_this_method": false}, "notes_on_the_results": {"notes": ["Every transition is moved up by 1.30 eV, which makes the least direct gap 3.61 eV, as in HSE06. That is also its band gap, to within 0.02 eV.", "The transition across r²SCAN+U+rVV10's least direct gap, at the zone-boundary point k = (0, 0.5, 1), is weak: its Kane energy 2|p|²/m is 0.03 eV, as a mean over polarisations (0.02 across c and 0.05 along c). That is summed over the 2 transitions within about 0.03 eV of the lowest. The first transition at that point whose mean Kane energy is 1 eV or more lies 1.97 eV higher.", "The polarisations' onsets lie close together: their spread, from where one reaches 1 per μm to where all do, is 0.01 eV.", "Up to 11 eV, the mean ε₂, smoothed by 0.1 eV, has 6 peaks, of which the lowest in energy and the most prominent are 0.97 at 3.8 eV, 1.9 at 5.7 eV, 3.4 at 7.1 eV and 3.2 at 7.8 eV.", "The remaining notes are on the crystal's structure and ground state.", "The magnetic order is undecided, since the lowest states are too close to rank with confidence.", "The gap depends on the order: in r²SCAN+U+rVV10 and on the same k-points, another state, with opposed spins and no net moment, has a gap that is 0.12 eV wider."]}, "run_times": {"this_property": ["HSE06 single point with band energies (12 atoms, 25 k-points, bands at 5 k-points, spin-polarised): 37 s on 16 vCPUs (Intel Xeon).", "r²SCAN+U+rVV10 single point with independent-particle optics (12 atoms, 108 k-points, 128 bands, k·p interpolation between the k-points, spin-polarised): 32 s on 16 vCPUs (AMD EPYC).", "r²SCAN+U+rVV10 single point with independent-particle optics (12 atoms, 108 k-points, 1 k-point for the optics, 34 empty bands, spin-polarised): 31 s on 16 vCPUs (Intel Xeon).", "Together these used 27 vCPU-minutes."]}}